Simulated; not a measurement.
{"formula": "TaNi6Cu5", "space_group": "P2/m", "property": "plasma frequency and Fermi velocity", "method": {"name": "r²SCAN", "program": "The DFT code and BoltzTraP2 26.3.1", "known_error": "In our tests on 28 metals, its plasma frequencies missed the measured ones by 13% in the median and were mostly too high, most of all in the magnets Fe and FeSn, at 1.7 and 2.6 times the measured."}, "notes": ["BoltzTraP2 interpolated the bands from 1110 irreducible k-points. The sums over the Fermi surface are at 300 K, without spin–orbit coupling. The plasma frequency is Drude's, unscreened. All electrons are taken to have one mean free path λ, which isn't calculated. Correlations that make electrons heavier are left out."], "structure": {"cell": {"a": 4.272, "b": 5.215, "c": 6.158, "beta": 94.51}, "sites": [["Ta", "1a", 0, 0, 0], ["Ni", "2j", 0.5, 0.257, 0], ["Ni", "4o", 0.1539, 0.2527, 0.3351], ["Cu", "1b", 0, 0.5, 0], ["Cu", "2m", 0.3495, 0, 0.6638], ["Cu", "2n", 0.344, 0.5, 0.6679]], "relaxed_in": "r²SCAN", "starting_structure": "a calculated one from the Alexandria database"}, "values": {"plasma_frequency_eV": 3.64, "rms_fermi_velocity_1e5_m_per_s": 3.76, "resistivity_times_mean_free_path_1e-16_ohm_m2": 15.6, "lowest_plasma_frequency_eV": 2.91, "highest_plasma_frequency_eV": 4.73, "resistivity_times_mean_free_path_along_best_axis_1e-16_ohm_m2": 9.61, "resistivity_times_mean_free_path_along_worst_axis_1e-16_ohm_m2": 23.4}, "ground_state": {"method": "r²SCAN", "program": "dft", "energy_above_hull_meV_per_atom": 79, "magnetic_order": "none"}, "notes_on_the_results": {"notes": ["The plasma frequency is 4.73 eV at 7° from the normal to the bc plane, 2.98 along b and 2.91 at 7° from c, with a root mean square of 3.64. On their own k-mesh, these sums have 0.41 states per eV and atom at the Fermi level.", "The resistivity times λ is 9.61 × 10⁻¹⁶ Ω m² at 7° from the normal to the bc plane, 21.7 at 7° from c and 23.4 along b, with a harmonic mean of 15.6."]}, "run_times": {"this_property": ["r²SCAN single point with band energies, 6 runs (12 atoms, 324 k-points): from 12 s (bands at 165 k-points) to 54 s (bands at 555 k-points) on 16 vCPUs, summing to 3.8 min.", "BoltzTraP2, band interpolation and Boltzmann transport, 3 runs (12 atoms, 8 bands): from 5 s (165 irreducible k-points) to 9 s (1,110 irreducible k-points) on 4 vCPUs (AMD EPYC), summing to 20 s.", "Together these used 62 vCPU-minutes."]}}